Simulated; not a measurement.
{"formula": "LiAlGe", "space_group": "F-43m", "property": "point defect", "of": {"defect": "Al on Li's site"}, "method": {"name": "HSE06 supercell at one k-point, with the atoms held where r²SCAN left them after a search in PBEsol, and corrected for its size", "program": "VASP 6.6.1, with our DFT code for the band gap and the permittivities, our DFT code for the step to the valence-band top, and pydefect 0.10.1 for the correction", "known_error": "This sort of defect wasn't checked systematically, but donors' levels deeper than 0.1 eV were 0.3 eV from measured ones on average, and anion vacancies' 0.5 eV. Any check of this hybrid's levels against measurement, here or in the notes, used r²SCAN's step from the supercell's highest filled level to the valence-band top. None was repeated with the hybrid's own step, which is used here. That step is calculated in our DFT code, and is taken to be the same in VASP."}, "notes": ["Charges from +2 to 0 were calculated, in a supercell of 48 atoms whose images lie 10.3 Å apart. There, at one mean-value k-point, away from Γ, VASP relaxed ten defect structures with PBEsol, and then, with r²SCAN, the best at each charge that the defect held. A relaxation stops, often at its first step in the second functional, once it is predicted to gain under 4 meV more in the first or 8 meV in the second, and that gain is counted. One that runs out of steps may have up to 50 meV left. The size correction (after Kumagai and Oba) uses a static permittivity of 16.9.", "Only the nearest neighbours are listed, so longer bonds may be left out."], "caution": "Some of these results are doubtful; see the notes after them.", "structure": {"cell": {"a": 5.968}, "sites": [["Li", "4a", 0, 0, 0], ["Al", "4b", 0.5, 0.5, 0.5], ["Ge", "4c", 0.25, 0.25, 0.25]], "relaxed_in": "r²SCAN", "starting_structure": "a measured one from the Crystallography Open Database"}, "values": {"host_band_gap_eV": 0.42, "stable_charges": [2, 1, 0], "further_charges_may_be_stable": true, "transition_levels": [{"charges": "+2/+1", "above_valence_band_eV": null, "below_conduction_band_eV": null}, {"charges": "+1/0", "above_valence_band_eV": null, "below_conduction_band_eV": null}]}, "ground_state": {"method": "r²SCAN", "program": "our DFT code", "energy_above_hull_meV_per_atom": 0, "magnetic_order": "none"}, "notes_on_the_results": {"notes": ["VASP then ran HSE06 on two of the defect's structures and on the perfect cell, with the atoms held. Those are the states that were stable in r²SCAN or might become so, and the hybrid hasn't tested any other charge. The valence-band top is the perfect cell's highest level, moved by HSE06's own step from its k-point to the true top, and the gap of 0.4 eV is HSE06's by our DFT code. The step from the perfect cell's highest filled level to the valence-band top is 0.90 eV, by two HSE06 runs in our DFT code on r²SCAN's structures: the perfect supercell at its one k-point, and the crystal's own cell on a k-mesh. Having only one k-point shifts that level, usually downwards through the exact exchange, and counting the step from it cancels that error.", "A carrier is widely spread in the hybrid. In so small a cell its exchange with itself and the size correction then make its level too deep, so that isn't settled.", "As the Fermi level rises through the gap, the defect's charge goes from +2 to +1, then 0. (+2/+1) isn't settled, and came out 0.10 eV above the valence-band top and 0.32 eV below the conduction-band bottom. (+1/0) isn't settled: at a charge of 0, a further electron may well be held like the one before it, but this method can't show by how much. It isn't known whether the defect can turn negative.", "Counting from the valence-band top, the study from r²SCAN's energies, in the same gap, has (+2/+1) shallow, about 0.05 eV from the conduction-band bottom by a hydrogen-like model; (+1/0) shallow, about 0.013 eV from the conduction-band bottom by a hydrogen-like model.", "At a charge of +2, it has 4 Ge at 2.56 Å and 6 Al at 3.02 Å, where Li had 4 Ge at 2.58 Å and 6 Al at 2.98 Å. At a charge of +1, with one unpaired electron, it has 4 Ge at 2.58 Å and 6 Al at 3.02 Å, where Li had 4 Ge at 2.58 Å and 6 Al at 2.98 Å.", "At a charge of +1 a carrier has a wide orbital, which in so small a cell gains up to 0.15 eV too much by exchange with itself, so it may be bound that much less.", "That near the valence-band top, and at so high a charge, (+2/+1) may not lie in the gap at all, given the error of the correction for the cell's size.", "The remaining notes are on the crystal's structure and ground state.", "Learned potentials relaxed some other structures of this formula and put them higher, and DFT didn't calculate them, so one may still be lower.", "In r²SCAN, a gap as narrow as this crystal's is often half the real one, or less."]}, "run_times": {"this_property": ["Our DFT code, r²SCAN single point (3 atoms, 6×6×6 k-mesh): 4 s on 4 vCPUs (AMD EPYC).", "Our DFT code, HSE06 single point with band energies (3 atoms, 7×7×7 k-mesh, bands at 2 k-points): 19 s on 16 vCPUs (AMD EPYC).", "Our DFT code, r²SCAN single point with band energies (3 atoms, 7×7×7 k-mesh, bands at 4 k-points): 5 s on 4 vCPUs (AMD EPYC).", "Our DFT code, r²SCAN DFPT Γ-point phonons, permittivity and Born charges with their ground state (3 atoms, 7×7×7 k-mesh, 10×10×10 k-mesh for the density and further k-points of its own for the field's response): 20 s on 4 vCPUs (AMD EPYC).", "pydefect, finite-size charge corrections, 8 runs: 2 s each on 4 vCPUs, summing to 16 s.", "Our DFT code, HSE06 single point of the perfect supercell for the step to the valence-band top (48 atoms, 1 k-point): 24 s on 16 vCPUs (Intel Xeon).", "Our DFT code, HSE06 single point with band edges for the step to the valence-band top (3 atoms, 441 k-points): 16 s on 16 vCPUs (Intel Xeon).", "Its runs, timed or not, include those on the perfect crystal, and the semilocal search for the defect's structures."]}}